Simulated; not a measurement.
{"formula": "TiSb3S8", "space_group": "R-3m", "property": "one free layer's structure and bands, and the energy to peel it off the crystal", "method": {"name": "r²SCAN+rVV10", "program": "dft", "known_error": "In our tests its exfoliation energies lay within the wide scatter of measurements for three crystals and 35% under the one measurement for a fourth, and of gapless layers only graphene has been compared, whose work function it put 0.3 eV too low."}, "notes": ["The layer's values leave out spin–orbit coupling.", "The shortest contact between the crystal's layers is S–S.", "The layer was relaxed with about 14 Å of vacuum between its images, keeping its symmetry, and wasn't tested for distortions or unstable vibrations. Its cell is converged to about 0.3% by its stress, with any steps made between relaxations in fixed cells.", "The space group and the ground state are the bulk crystal's, as are the sizes of the errors in the later notes, though their warnings about the method hold for the layer too."], "structure": {"free_layer": {"layer_group_in_its_standard_setting": "p-3m1", "cell": {"a": 7.314, "b": 7.314, "gamma": 120.0}, "columns": ["element", "x", "y", "height_Å"], "atoms": [["Ti", 0.0, 0.0, 0.0], ["Sb", 0.0, 0.5, 0.0], ["Sb", 0.5, 0.0, 0.0], ["Sb", 0.5, 0.5, 0.0], ["S", 0.3333, 0.6667, -1.551], ["S", 0.3151, 0.1575, -1.419], ["S", 0.8425, 0.1575, -1.419], ["S", 0.8425, 0.6849, -1.419], ["S", 0.1575, 0.3151, 1.419], ["S", 0.1575, 0.8425, 1.419], ["S", 0.6849, 0.8425, 1.419], ["S", 0.6667, 0.3333, 1.551]], "relaxed_in": "r²SCAN+rVV10"}, "bulk_crystal": {"cell": {"a": 7.314, "c": 17.761}, "sites": [["Ti", "3a", 0, 0, 0], ["Sb", "9e", 0.5, 0, 0], ["S", "6c", 0, 0, 0.2459], ["S", "18h", 0.1576, 0.8424, 0.0801]], "relaxed_in": "r²SCAN+rVV10", "starting_structure": "a calculated one from the Alexandria database"}}, "values": {"exfoliation_energy_meV_per_Å2": 16.9, "exfoliation_energy_meV_per_atom": 65, "layer_band_gap_eV": 0.0, "layer_states_at_fermi_level_per_eV_per_atom": 0.25, "layer_work_function_eV": 5.76, "layer_magnetic_order": "none", "layer_thickness_between_outermost_nuclei_Å": 3.1, "layer_strain_when_freed_percent": 0.0, "layer_spacing_in_the_crystal_Å": 5.92, "shortest_contact_between_layers_Å": 3.56}, "ground_state": {"method": "r²SCAN+rVV10", "program": "dft", "energy_above_hull_meV_per_atom": 61, "magnetic_order": "none"}, "notes_on_the_results": {"notes": ["The remaining notes are on the crystal's structure and ground state.", "The crystal's relaxation began in space group C2/m with 12 atoms in the primitive cell, and ended within 0.03 Å of the higher symmetry of space group R-3m."]}, "run_times": {"this_property": ["r²SCAN+rVV10 single point, 8 runs (12 atoms): from 9 s to 34 s (both of those: 704 k-points) on 16 vCPUs (AMD EPYC), summing to 2.7 min.", "r²SCAN+rVV10 single point, 2 runs (12 atoms, 64 k-points, cell with vacuum): 15 to 17 s each on 4 vCPUs (AMD EPYC).", "r²SCAN+rVV10 relaxation in a fixed cell, 2 runs (12 atoms, 64 k-points, cell with vacuum, 4 steps): 12 s each on 16 vCPUs (AMD EPYC).", "r²SCAN+rVV10 single point with band energies (12 atoms, 64 k-points, bands at 54 k-points, cell with vacuum): 15 s on 16 vCPUs (AMD EPYC).", "Together these used 56 vCPU-minutes."]}}